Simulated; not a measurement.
{"formula": "Cs2WO4", "space_group": "Pnma", "property": "band gap under pressure", "method": {"name": "r²SCAN, from cells of slightly less and more volume with the shape and atoms relaxed, at 0 K", "program": "dft", "known_error": "In our tests of r²SCAN on nine mostly stiff crystals without moments, the gap's dE/d ln V was on average 1.0 eV from the measured one and its dE/dP 7 meV per GPa, though a soft crystal's error per GPa can be many times that."}, "notes": ["The slopes leave out spin–orbit coupling, which can change them.", "The remaining notes are on the crystal's structure and ground state.", "In a wide-gap oxide of Ti, V, Nb, Ta, Mo or W, the gap in r²SCAN is typically 0 to 15% below the measured edge of absorption, by our tests."], "values": {"gap_slope_with_pressure_meV_per_GPa": 205, "gap_slope_with_log_volume_eV": -4.38, "least_direct_gap_slope_with_log_volume_eV": -4.38, "hydrostatic_bulk_modulus_GPa": 21.3}, "structure": {"cell": {"a": 8.555, "b": 6.575, "c": 11.686}, "sites": [["Cs", "4c", 0.0084, 0.25, 0.208], ["Cs", "4c", 0.3298, 0.25, 0.9163], ["W", "4c", 0.2767, 0.25, 0.5784], ["O", "4c", 0.2056, 0.25, 0.4348], ["O", "4c", 0.4845, 0.25, 0.5792], ["O", "8d", 0.2056, 0.0281, 0.6489]], "relaxed_in": "r²SCAN", "starting_structure": "a calculated one from the Materials Project"}, "ground_state": {"method": "r²SCAN", "program": "dft", "energy_above_hull_meV_per_atom": 0, "band_gap_eV": 5.53, "band_gap_with_spin_orbit_eV": 5.53, "magnetic_order": "none"}, "notes_on_the_results": {"notes": ["With 2% less and more volume (steps of 0.02 in ln V), and the shape and atoms relaxed, the pressure changes by +0.45 and −0.40 GPa, which is a bulk modulus of 21.3 GPa. Each 1% of volume changes a by 0.26%, b by 0.45% and c by 0.29%.", "The r²SCAN gap changes by +88 meV when squeezed and by −87 meV when stretched, so dE/d ln V is −4.38 eV and dE/dP is 205.2 meV per GPa.", "The gap stays direct, so the least direct gap has nearly the same slope."]}, "run_times": {"this_property": ["r²SCAN relaxation in a fixed cell, 8 runs (28 atoms, 72 k-points): from 34 s (4 steps) to 82 s (5 steps) on 16 vCPUs (Intel Xeon), summing to 6.0 min.", "r²SCAN single point with band energies, 3 runs (28 atoms, 18 k-points, bands at 33 k-points): 18 to 19 s each on 16 vCPUs (Intel Xeon), summing to 55 s.", "Together these used 1.8 vCPU-hours."]}}